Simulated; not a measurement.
{"formula": "NaCaPaS4", "space_group": "Imma", "property": "relaxed structure and formation energy", "method": {"name": "r²SCAN+rVV10", "program": "dft", "known_error": "On compounds of Pa to Cm in our tests, with or without rVV10, it missed over 50 measured formation enthalpies by 0.07 to 0.08 eV per atom and 147 volumes by 2.2% on average. Its competing phases and elements may have used any of our builds. Put on one zero, their energies agreed within 0.13 meV per atom in nine of ten, but about one magnetic run in fifty ended in another state."}, "notes": ["A learned potential took the relaxation's first steps, and DFT finished it. No distortion of lower symmetry was looked for, except any that an order of spins or orbitals brings, so the crystal may be unstable against one.", "The values with spin–orbit coupling rest on a further run, with no atom moved. All the others leave it out. With Pa to Cm we haven't tested the coupling's effect on the formation energy against measurement, and it can differ much between functionals and between programs.", "The hull is built from a list of measured and predicted phases of these elements, in the same method. Most of those were relaxed by a learned potential and then loosely by DFT, which in a few left the potential's cell as it was.", "In our tests the cohesive energies of Th to Cm missed by up to 1 eV per atom.", "A label such as S1 counts that element's sites, in the structure's order.", "The formation energy is relative to bcc Na, fcc Ca, tetragonal Pa and orthorhombic S₈.", "Our list of phases has no other structure of this formula, so none was compared.", "Few compounds of Pa have been made, so a missing competing phase is likelier than usual.", "Protactinium has no stable isotope, so this crystal is radioactive.", "The gap in r²SCAN+rVV10 is typically 20 to 30% too narrow, by our tests.", "With spin–orbit coupling a gap in r²SCAN+rVV10 is usually too narrow, so it needn't be nearer the real one than the gap without."], "values": {"formation_energy_eV_per_atom": -1.901, "energy_above_hull_meV_per_atom": 55, "cohesive_energy_eV_per_atom": 5.12, "band_gap_eV": 1.94, "gap_is_direct": true, "least_direct_gap_eV": 1.94, "density_g_per_cm3": 3.69, "volume_Å3_per_atom": 27.13, "magnetic_order": "none", "formation_energy_with_spin_orbit_eV_per_atom": -1.91, "band_gap_with_spin_orbit_eV": 1.73, "least_direct_gap_with_spin_orbit_eV": 1.73, "dimensions_of_bonding": 3, "is_polar": false, "nearest_neighbours_Å": {"Pa–S": 2.57, "Na–S": 2.7, "Ca–S": 2.8}, "neighbours": {"Na": "4 S (2 at 2.70 and 2 at 2.79 Å) [NaS₄ tetrahedron]", "Ca": "6 S (4 at 2.80 and 2 at 2.85 Å) [CaS₆ octahedron, angles 80 to 100°]", "Pa": "6 S (2 at 2.57 and 4 at 2.70 Å) [PaS₆ octahedron, angles 80 to 100°]", "S1": "1 Pa at 2.57 Å, 1 Na at 2.70 Å and 2 Ca at 2.80 Å", "S2": "2 Pa at 2.70 Å, 1 Na at 2.79 Å and 1 Ca at 2.85 Å"}, "lowest_mixture_of_other_formulas": [{"formula": "Na3Ca2PaS6", "space_group": "C2/m", "share_of_atoms": 0.571, "formation_energy_eV_per_atom": -1.972, "structure_is_from": "Alexandria"}, {"formula": "Pa2S5", "space_group": "C2/c", "share_of_atoms": 0.333, "formation_energy_eV_per_atom": -1.776, "structure_is_from": "Alexandria"}, {"formula": "CaS", "space_group": "Fm-3m", "share_of_atoms": 0.095, "formation_energy_eV_per_atom": -2.485, "structure_is_from": "the Materials Project"}], "energy_above_that_mixture_meV_per_atom": 55}, "structure": {"cell": {"a": 8.107, "b": 8.252, "c": 11.354}, "sites": [["Na", "4e", 0, 0.25, 0.6378], ["Ca", "4c", 0.25, 0.25, 0.25], ["Pa", "4a", 0, 0, 0], ["S", "8h", 0, 0.0181, 0.2262], ["S", "8i", 0.2152, 0.25, 0.0001]], "relaxed_in": "r²SCAN+rVV10", "before_relaxation": {"source": "a calculated one from the Alexandria database", "space_group": "Imma", "cell": {"a": 8.201, "b": 8.301, "c": 11.512}, "sites": [["Na", "4e", 0, 0.25, 0.6384], ["Ca", "4c", 0.25, 0.25, 0.25], ["Pa", "4a", 0, 0, 0], ["S", "8h", 0, 0.0189, 0.2239], ["S", "8i", 0.2123, 0.25, 0.0008]]}}, "notes_on_the_results": {"notes": ["Through its 4 S, Na shares corners with 6 Ca and 6 Pa. Through its 6 S, Ca shares edges with 2 Ca and 4 Pa, and corners with 6 Na. Through its 6 S, Pa shares edges with 4 Ca and 2 Pa, and corners with 6 Na.", "No moments survive from a start with parallel spins.", "The band gap is direct, at the zone-boundary point k = (0, 0, 1). The conduction bands are as low at Γ, to within 0.01 eV. Here k is in the reciprocal axes of the conventional cell."]}, "run_times": {"relaxation_and_ground_state": ["The learned potential PET-MAD, first guess at the structure, which DFT may not use (14 atoms): 12 s on 4 vCPUs (AMD EPYC).", "r²SCAN+rVV10 single point, 2 runs (14 atoms): 15 s (16 k-points) and 30 s (3×3×3 k-mesh, spin-polarised) on 4 vCPUs (Intel Xeon).", "r²SCAN+rVV10 single point (14 atoms, 5×5×5 k-mesh): 16 s on 16 vCPUs (Intel Xeon).", "r²SCAN+rVV10 relaxation (14 atoms, 3×3×3 k-mesh, 7 steps): 15 s on 16 vCPUs (AMD EPYC).", "r²SCAN+rVV10 single point with band energies, 2 runs (14 atoms, 3×3×3 k-mesh): 6 s (bands at 29 k-points) and 7 s (bands at 55 k-points) on 16 vCPUs (AMD EPYC).", "r²SCAN+rVV10 single point with band energies (14 atoms, 3×3×3 k-mesh, bands at 17 k-points): 16 s on 4 vCPUs (AMD EPYC).", "r²SCAN+rVV10+SOC single point with band energies, 2 runs (14 atoms, 16 k-points): 9 s (bands at 10 k-points) and 14 s (with a search for the band edges over many further k-points) on 16 vCPUs (Intel Xeon).", "Together these used 23 vCPU-minutes."]}}